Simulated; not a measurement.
{"property": "migration barrier of a dopant or an impurity", "host": "Ni", "host_structure": "fcc", "guest": "O", "defect": "interstitial O", "definition": "The highest point of the lowest path that was found on which the guest can travel without end in at least one direction, counted from the defect's lowest form (a form is a relaxed local minimum). As for diffusion in equilibrium, the path needn't pass through that form, though a guest that starts there has to get out of it first. The guest may take a host atom's site while that atom stays beside it (within 3.3 Å for the lowest form, unless the path has a lower one, and about 4.7 Å on the way). It leaves out the energy to form the defect, and any trapping at others.", "method": "Plane-wave PAW DFT in our DFT code, on the host's r²SCAN lattice, with the supercell fixed and all atoms free. Forms were relaxed from many starts and joined by climbing-image elastic bands, in r²SCAN at 420 eV, in 108 sites with 2×2×2 k-points. In all it took 16 relaxations and 13 bands in r²SCAN. r²SCAN's barrier is from single points on the deciding structures, at 520 eV with 5×5×5 k-points. The moments were free, from one start in which none was reversed. There is no zero-point, thermal, spin–orbit or added dispersion term.", "known_errors": "r²SCAN missed 13 measured barriers of H, C, N and O in elemental metals by 0.18 eV on average (at worst 0.60 too high). No compound was checked. The search can miss a lower form or path. A second one, with other random starts and twice the effort, moved 3 of 97 barriers by over 0.1 eV. VASP, on the same structures, came within 0.02 eV of 18 r²SCAN barriers of closed-shell defects in hosts with a gap, on average, and 0.11 at worst.", "migration_barrier_eV": {"r2SCAN": 0.7}, "r2SCAN_barrier_is_for_travel": "in all three dimensions", "directions": {"about": "These are r²SCAN's as relaxed, and those by extent count from form A. Directions and planes are in the conventional cell, and stand for their equivalents, which together may span more dimensions than one path does. All but the lowest had a lighter search, and so are upper bounds.", "r2SCAN_barriers_by_extent_of_travel_eV": {"in all three dimensions": 0.68}}, "path": {"about": "Structures and energies here are r²SCAN's as relaxed, before the final single points, and energies count from form A. A letter stands for all of a form's copies by symmetry, and a hop may be taken either way. Up to five of the lowest forms are listed, with those on the path. Other atoms than those named may lie well off their sites.", "forms": {"A": {"r2SCAN_energy_eV": 0.0, "is": "O between the sites. Nearest to the guest are 4 Ni at 1.77 Å."}, "B": {"r2SCAN_energy_eV": 0.07, "is": "O between the sites. Nearest to the guest are 6 Ni at 1.88 Å."}}, "hops": [{"hop": 1, "between": ["B", "A"], "largest_moves": "O by 1.5 Å", "r2SCAN_energies_along_it_eV": [0.07, 0.33, 0.68, 0.24, 0.0], "is_the_highest": true, "its_moments_or_occupations_change_on_the_way": true}], "a_sequence_of_hops_that_repeats": [1, 1], "at_the_highest_saddle": "Nearest to the guest are 3 Ni at 1.77 Å."}, "r2SCAN_as_relaxed_by_sites_in_the_supercell_eV": {"108": 0.68}, "structures": {"about": "The cells are the host's r²SCAN ones. The atoms are those within 4.5 Å of the guest, in Å from it, as r²SCAN relaxed them. The saddle needn't lie beside the lowest form.", "space_group": "Fm-3m (225)", "conventional_cell_ang": [[3.478, 0.0, 0.0], [0.0, 3.478, 0.0], [0.0, 0.0, 3.478]], "supercell_ang": [[0.0, -10.433, 0.0], [-10.433, 0.0, 0.0], [0.0, 0.0, -10.433]], "lowest_form": ["O 0.00 0.00 0.00", "Ni -1.02 -1.02 -1.02", "Ni -1.02 1.02 1.02", "Ni 1.03 1.02 -1.02", "Ni 1.03 -1.02 1.02", "Ni -2.64 0.88 -0.88", "Ni -2.64 -0.88 0.88", "Ni -0.88 0.88 -2.64", "Ni -0.88 -2.64 0.88", "Ni -0.88 2.64 -0.88", "Ni 0.88 -0.88 -2.64", "Ni 0.88 -2.64 -0.88", "Ni -0.88 -0.88 2.64", "Ni 0.88 0.88 2.64", "Ni 0.88 2.64 0.88", "Ni 2.64 -0.88 -0.88", "Ni 2.64 0.88 0.88", "Ni -2.66 -0.88 -2.66", "Ni -2.66 -2.66 -0.88", "Ni -2.66 2.66 0.88", "Ni -2.66 0.88 2.66", "Ni -0.88 -2.66 -2.66", "Ni 0.88 2.66 -2.66", "Ni 0.88 -2.66 2.66", "Ni 2.66 0.88 -2.66", "Ni -0.88 2.66 2.66", "Ni 2.66 -2.66 0.88", "Ni 2.66 2.66 -0.88", "Ni 2.66 -0.88 2.66"], "highest_saddle": ["O 0.00 0.00 0.00", "Ni -0.55 1.59 -0.55", "Ni -0.55 -0.55 1.59", "Ni 1.59 -0.55 -0.55", "Ni 1.30 1.30 1.30", "Ni -2.21 -0.42 -0.42", "Ni -0.42 -0.42 -2.21", "Ni -0.42 -2.21 -0.42", "Ni -2.18 1.34 1.34", "Ni 1.34 1.34 -2.19", "Ni 1.34 -2.19 1.34", "Ni -0.43 3.08 1.33", "Ni -0.43 1.33 3.09", "Ni 1.34 3.08 -0.44", "Ni 3.09 1.33 -0.44", "Ni 1.34 -0.44 3.09", "Ni 3.09 -0.44 1.33", "Ni -2.20 1.35 -2.20", "Ni -2.20 -2.21 1.35", "Ni 1.35 -2.21 -2.20", "Ni -2.16 -2.16 -2.16", "Ni -2.23 3.13 -0.43", "Ni -2.23 -0.43 3.14", "Ni -0.43 3.13 -2.23", "Ni -0.43 -2.23 3.14", "Ni 3.14 -0.43 -2.23", "Ni 3.14 -2.23 -0.43", "Ni -3.90 1.33 -0.42", "Ni -3.90 -0.42 1.33", "Ni -0.42 1.33 -3.90", "Ni 1.33 -0.42 -3.90", "Ni -0.42 -3.90 1.33", "Ni 1.33 -3.90 -0.42", "Ni -3.90 -0.42 -2.16", "Ni -3.90 -2.16 -0.42", "Ni -2.16 -0.42 -3.90", "Ni -2.16 -3.90 -0.42", "Ni -0.42 -2.16 -3.90", "Ni -0.42 -3.90 -2.16", "Ni 1.31 3.04 3.04", "Ni 3.05 3.04 1.31", "Ni 3.05 1.31 3.04"]}, "warnings_in_any_run_including_those_set_aside": {"cutoff_below_recommended": "The cutoff of 420 eV is below the recommended 500 eV.", "neb_electronic_states": "The barrier may be based on energies from two different electronic states.", "neb_end_point": "The first end point is at least 0.054 eV higher than another geometry on the same side of the energy maximum, so the barrier from this end point is underestimated."}, "run_times": ["a stretch of the search, which is many r²SCAN relaxations and elastic bands, in our DFT code, 3 runs (109 atoms): 5,422 to 6,657 s each on 32 vCPUs (AMD EPYC).", "r²SCAN single point, at the higher cutoff and on the finer mesh, in our DFT code, 3 runs (109 atoms): 198 to 208 s each on 16 vCPUs (AMD EPYC).", "r²SCAN single point, at the higher cutoff and on the finer mesh, in our DFT code, 6 runs (109 atoms): 903 to 1,815 s each on 32 vCPUs (AMD EPYC, Intel Xeon)."]}